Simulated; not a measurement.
{"formula": "VZn5", "space_group": "Cmmm", "property": "plasma frequency and Fermi velocity", "method": {"name": "r²SCAN", "program": "The DFT code and BoltzTraP2 26.3.1", "known_error": "In our tests on 28 metals, its plasma frequencies missed the measured ones by 13% in the median and were mostly too high, most of all in the magnets Fe and FeSn, at 1.7 and 2.6 times the measured."}, "notes": ["BoltzTraP2 interpolated the bands from 524 irreducible k-points. The sums over the Fermi surface are at 300 K, without spin–orbit coupling. The plasma frequency is Drude's, unscreened. All electrons are taken to have one mean free path λ, which isn't calculated. Correlations that make electrons heavier are left out.", "These are the figures of the magnetic order that is given, and can change much with that order.", "The remaining notes are on the crystal's structure and ground state.", "r²SCAN can give a metal moments that are too large, or that the real one lacks, and can choose the wrong order."], "values": {"plasma_frequency_eV": 3.51, "rms_fermi_velocity_1e5_m_per_s": 4.59, "resistivity_times_mean_free_path_1e-16_ohm_m2": 20.2, "lowest_plasma_frequency_eV": 2.99, "highest_plasma_frequency_eV": 4.18, "resistivity_times_mean_free_path_along_best_axis_1e-16_ohm_m2": 14.6, "resistivity_times_mean_free_path_along_worst_axis_1e-16_ohm_m2": 28.6}, "structure": {"cell": {"a": 3.866, "b": 11.047, "c": 3.946}, "sites": [["V", "2a", 0, 0, 0], ["Zn", "2c", 0.5, 0, 0.5], ["Zn", "4i", 0, 0.3272, 0], ["Zn", "4j", 0, 0.1648, 0.5]], "relaxed_in": "r²SCAN", "starting_structure": "a calculated one from the Alexandria database"}, "ground_state": {"method": "r²SCAN", "program": "dft", "energy_above_hull_meV_per_atom": 24, "magnetic_order": "antiferromagnetic"}, "notes_on_the_results": {"notes": ["The plasma frequency is 4.18 eV along a, 3.24 along b and 2.99 along c, with a root mean square of 3.51. On their own k-mesh, these sums have 0.31 states per eV and atom at the Fermi level.", "The resistivity times λ is 14.6 × 10⁻¹⁶ Ω m² along a, 22.1 along b and 28.6 along c, with a harmonic mean of 20.2."]}, "run_times": {"this_property": ["r²SCAN single point with band energies, 5 runs (12 atoms, 540 k-points, spin-polarised): from 14 s (bands at 78 k-points) to 39 s (bands at 320 k-points) on 16 vCPUs (AMD EPYC), summing to 2.5 min.", "BoltzTraP2, band interpolation and Boltzmann transport, 3 runs (12 atoms, 10 bands): from 6 s (78 irreducible k-points) to 7 s (524 irreducible k-points) on 4 vCPUs (AMD EPYC), summing to 20 s.", "Together these used 41 vCPU-minutes."]}}